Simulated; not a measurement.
{"film": "amorphous In–Ga–Zn oxide (In:Ga:Zn = 3:1:2)", "defect": "one H in an oxygen vacancy", "series": "Single H atoms in oxygen vacancies in amorphous In–Ga–Zn oxide (In:Ga:Zn = 3:1:2), from site to site", "method": "Plane-wave PAW DFT in our DFT code, at the one k-point (¼, ¼, ¼) and at the film's own fixed lattice. r²SCAN found the structures, with the middle of a smooth cutoff at 330 eV in the searches and then at 540 eV. HSE06, DD-PBE0 and HISS are single points at those structures, at 510 eV. DD-PBE0 has 1/ε∞ = 0.26 of exact exchange, by the film's calculated ε∞, and HISS is a double range-separated hybrid. An even number of electrons was relaxed without spin, and then tested for a lower magnetic state in r²SCAN, but in the hybrids only at saddles with a narrow gap. \"HSE06, relaxed\" is no single point, but has each structure converged again in HSE06. At each charge DFT relaxed starting structures about the site, and for a full shell that stayed there a learned potential proposed more. The lowest form at the site was taken, which needn't be the lowest in the cell. Where hops were searched, it then settled, step by step, into any lower minimum that it reaches with its electrons kept, either over less than 0.2 eV or, if that minimum is no hop away, by a way no higher than its lowest hop. Values are for the settled form unless they say otherwise. Only forms with the H on metal were searched, and a hydroxyl beside trapped electrons may lie lower. Further electrons count as the defect's if a metal within 4.2 Å of the H has a good share of them, so their trap may be a new bond beside it. Some starts at −1 moved metals or an O by 1 to 3 Å to make room for one, and how fast such a form arises is unknown. The learned potential followed up only the first round of those starts, and only where that gave a new or lower form. A formation energy has the Fermi level at the conduction edge, counts O from ½O₂ and H from ½H₂ at rest, and has Kumagai and Oba's correction for a charge's images. A level (q/q′) is the Fermi level at which those charges tie. Levels are counted from the same method's conduction edge in the perfect cell, with its atoms at rest, so a negative one is in the gap and a positive one in the band. That edge is at Γ, from a 2×2×2 mesh. Electrons that spread over more than a quarter of the atoms are the band's, and give no value. Atoms' shares and charges, lengths and harmonic wavenumbers are r²SCAN's. A free energy adds the ideal gas and three modes for each atom that comes or goes, and no other change in the film's vibrations or edges. To see whether the glass itself had relaxed, each full shell's form was undone, with any missing O put back in the best of up to 25 holes. A form one hop away wasn't, and may include such a gain. It's the end of one of the lowest few hops, and others may end lower. In, Ga and Zn count as bonded to O within 2.65, 2.35 and 2.5 Å, and to H within 2.45, 2.2 and 2.25. A bond to O is broken or made if it passes that by 0.15 Å on both sides. Coordinates are in Å from the O, the vacant site, the H or the middle of two H.", "film's_making": "The film is modelled by 7 cubic, periodic and stoichiometric cells of 168 atoms, with no surface and no hydrogen of their own. A learned potential cooled each from a melt, at 10 K/ps from 1,900 to 700 K, at no pressure. 1 more of this film's cells was dropped for beginning to crystallise. r²SCAN relaxed the cells to zero pressure, though a cube keeps a shear stress of about 1 GPa, and aged them: it put a vacancy (neutral, and +2) or a proton at each O, or a hydride beside each metal atom, relaxed, undid that and relaxed again, and kept any form that was over 0.04 eV lower with no O–O or metal–metal bond. A wider search can still find lower ones. A sputtered or ALD film isn't made so, and its structure may differ.", "known_errors": "At 34 sites r²SCAN's search was repeated with twice the effort and another seed. Of their 60 forms, 49 kept their energy within 0.05 eV. Seven came out lower, by up to 0.4 eV (about 30% of r²SCAN's gap), and four higher, by up to 0.75. Forms in five compositions were relaxed again in cells eight times as large, in r²SCAN at the lower cutoff and with no new search. Some bare vacancies then gave their electrons to the band, and fell by 0.4 to 1.5 eV (30% of r²SCAN's gap or more), so the small cell can hold forms that a film wouldn't. They were all three neutral ones whose filled level lay within 0.3 eV of the conduction edge, three of 13 from there to 0.7, and seven of nine at +1 within 0.6, but none of 13 deeper forms. With electrons kept at the defect, 39 levels moved by 0.05 eV (root mean square; 4% of that gap), and 81 formation energies by 0.06, but 20 others, in which more than five atoms move over 0.5 Å, by 0.18 (15%). At the same structures, 16 r²SCAN levels differed in VASP by 0.04 eV, and 40 formation energies by 0.07 (root mean squares; 3 and 5% of the gap). From each method's conduction edge, 29 levels lay on average 0.57 eV higher in r²SCAN than in the RPA with G₀W₀'s edge, and 0.40 higher in HSE06 (19 and 14% of G₀W₀'s gap). DD-PBE0's and HISS's differed from the RPA's by 2 and 5% of it (root mean squares), though their gaps are 17% wider. Those tests were made before starts that rearrange the film were added at −1. With about twice the starts, that form's energy then stayed within 0.05 eV at 11 of 16 sites, fell at two, by up to 0.7 eV (about half of r²SCAN's gap), and rose at three, by up to 0.5. In cells eight times as large, 20 forms with two electrons trapped beside one H were relaxed again too. Five of the nine whose filled level lay over r²SCAN's conduction edge or within 0.3 eV of it gave them to the band, but none of 11 deeper ones. With their electrons kept, their levels moved by 0.05 eV (root mean square; 3% of r²SCAN's gap). ", "lab_check": "We found no measured thermodynamic level or formation energy of this defect in an amorphous film, so those and their trends with composition are unchecked. In crystalline ZnO, r²SCAN makes H on an O site a shallow donor, as is observed. Five of hydrogen's harmonic wavenumbers in crystalline ZnO and In₂O₃ were 5.3% from measured ones in r²SCAN (root mean square, with the stretches' anharmonicity taken out), which just misses our bar of 5%. This defect's two were 8% low and 5% high. HSE06's gap of amorphous InGaZnO₄ is 21% under measured ones, and DD-PBE0's and HISS's are 8 to 9% over.", "cell": {"atoms": "In36 Ga12 Zn24 O96", "side_Å": 12.89, "film's_density_g/cm³": 6.19}, "site": "cell 7, site 147 (In3Ga), an O that was chosen at random, apart from its cell's others", "that_O_in_the_perfect_film": {"its_metals_(and_how_many_O_each_has)": "Ga at 1.95 Å (4 O), In at 2.08 Å (5 O), In at 2.19 Å (5 O), In at 2.27 Å (6 O)", "Bader_charge_e": -1.28, "electron's_potential_energy_over_the_mean_at_O_eV": -0.75, "atoms_within_3.5_Å_xyz": "O 0.00 0.00 0.00; Ga -0.81 -1.37 -1.13; In 0.89 1.67 -0.86; In 1.53 -0.52 1.48; In -1.56 -0.17 1.63; O -2.08 -1.66 0.17; O 1.69 -0.07 -2.09; O -0.02 -1.65 2.28; O -0.77 1.79 2.08; O 0.33 -2.76 -1.34; O -1.21 -0.88 -2.89; O 2.80 -1.68 0.31; Zn 2.11 -2.01 -1.54; O -0.54 3.01 -1.51; O 2.13 1.28 2.34; O -3.02 0.98 -1.27"}, "cell's_gap_eV": {"r²SCAN": 1.17, "HSE06": 2.23, "DD-PBE0": 3.02, "HISS": 3.18, "HSE06, relaxed": 2.19}, "calculated_static_permittivity_in_the_correction": 13.9, "charges": [{"charge": "+1", "starting_structures": "29", "hydrogen_is": "H on metal", "hydrogen": [{"nearest_O_Å": 2.576, "its_metals": "In at 1.82 Å (4 O), In at 1.94 Å (4 O)", "Bader_charge_e": -0.42}], "from_the_chosen_site_Å": 0.45, "film's_change": {"furthest_move": "Ga by 0.89 Å", "move_over_0.5_Å": "1 Ga", "bonds_broken": "1 Zn–O", "bonds_made": "1 Ga–O and 1 Zn–O"}, "atoms_within_3.5_Å_xyz": "H 0.00 0.00 0.00; In 0.55 1.43 -0.97; In 1.21 -0.69 1.35; In -1.96 -0.46 1.47; O -1.08 1.49 1.80; O 1.27 -0.30 -2.23; O -0.39 -1.85 2.00; O -2.45 -1.77 -0.10; O 2.43 -1.85 0.13; O 1.81 1.11 2.21; Ga -1.60 -2.34 -1.61; Zn 1.68 -2.23 -1.69; O -0.88 2.73 -1.67; O 1.37 3.05 0.16; O 0.00 -3.13 -1.47", "H's_wavenumbers_cm⁻¹": [1503, 898, 698], "formation_energy_eV": {"r²SCAN": 3.09, "HSE06": 3.02, "DD-PBE0": 3.37, "HISS": 3.57, "HSE06, relaxed": 3.1}, "of_which_the_images'_correction_in_r²SCAN_eV": 0.08, "a_lower_form_one_hop_away": {"hop": "from H on metal to a hydroxyl", "barrier_in_r²SCAN_eV": 1.13, "formation_energy_eV": {"r²SCAN": 2.25, "HSE06": 2.06, "DD-PBE0": 2.41, "HISS": 2.67, "HSE06, relaxed": 2.14}}, "to_add_for_a_free_energy_eV": {"for its O, against 0.2 bar of O₂": {"100 °C": -0.4}, "for its H, against 0.05 bar of H₂": {"100 °C": 0.31}, "note": "Those two gases can't be in equilibrium together. In H₂, water sets a far lower potential for O, which wasn't calculated."}}, {"charge": "0", "starting_structures": "8, of which 3 gave electrons to the conduction band", "hydrogen_is": "H on metal", "hydrogen": [{"nearest_O_Å": 2.518, "its_metals": "Ga at 1.67 Å (3 O), In at 2.09 Å (4 O), In at 2.43 Å (5 O)", "Bader_charge_e": -0.48}], "trapped_electrons": {"of_the_highest_filled_level": "In with 4 O has 17% (and gains 0.31 e), In with 4 O has 16% (and gains 0.33 e)", "closest_of_those_metals": "In–In at 2.94 Å, against 3.27 in the perfect film"}, "from_the_chosen_site_Å": 0.66, "film's_change": {"furthest_move": "O by 0.37 Å", "bonds_made": "1 Zn–O"}, "trapped_electrons'_Kohn–Sham_level_eV": {"r²SCAN": -0.19, "HSE06": -0.75, "DD-PBE0": -1.49, "HISS": -1.36, "HSE06, relaxed": -0.78}, "formation_energy_eV": {"r²SCAN": 4.07, "HSE06": 3.89, "DD-PBE0": 3.91, "HISS": 4.16, "HSE06, relaxed": 3.92}}, {"charge": "−1", "starting_structures": "73, of which 15 gave electrons to the conduction band, 5 trapped their charge elsewhere in the film and 5 went to another place or bonding", "hydrogen_is": "H on metal", "hydrogen": [{"nearest_O_Å": 2.492, "its_metals": "Ga at 1.60 Å (3 O), In at 2.22 Å (4 O), In at 2.39 Å (5 O)", "Bader_charge_e": -0.49}], "trapped_electrons": {"of_the_highest_filled_level": "In with 4 O has 16% (and gains 0.50 e), In with 4 O has 16% (and gains 0.51 e)", "closest_of_those_metals": "In–In at 2.73 Å, against 3.27 in the perfect film"}, "from_the_chosen_site_Å": 0.85, "film's_change": {"furthest_move": "O by 0.41 Å", "bonds_broken": "1 Zn–O", "bonds_made": "1 Zn–O"}, "atoms_within_3.5_Å_xyz": "H 0.00 0.00 0.00; Ga -0.34 -1.43 -0.64; In 1.59 1.55 0.00; In -0.95 -0.21 2.18; O -1.46 -1.84 0.84; O -2.47 0.87 -0.70; O -0.68 -0.98 -2.45; O 2.24 -0.18 -1.58; O 0.13 2.84 -0.86; In 2.29 -0.25 1.93; O 0.84 -2.79 -0.81; O -0.09 1.72 2.50; O 0.69 -1.49 2.66; Zn 0.95 0.04 -3.03; Zn -1.84 2.66 -0.79; Zn 2.63 -2.06 -0.96", "H's_wavenumbers_cm⁻¹": [1716, 818, 643], "trapped_electrons'_Kohn–Sham_level_eV": {"r²SCAN": 0.03, "HSE06": -0.52, "DD-PBE0": -1.23, "HISS": -1.01, "HSE06, relaxed": -0.68}, "formation_energy_eV": {"r²SCAN": 4.3, "HSE06": 3.82, "DD-PBE0": 3.5, "HISS": 3.67, "HSE06, relaxed": 3.8}, "of_which_the_images'_correction_in_r²SCAN_eV": 0.08, "to_add_for_a_free_energy_eV": {"for its O, against 0.2 bar of O₂": {"100 °C": -0.4}, "for its H, against 0.05 bar of H₂": {"100 °C": 0.31}, "note": "Those two gases can't be in equilibrium together. In H₂, water sets a far lower potential for O, which wasn't calculated."}}], "level_(+1/−1)_from_the_conduction_edge_eV": {"r²SCAN": 0.6, "HSE06": 0.4, "DD-PBE0": 0.06, "HISS": 0.05, "HSE06, relaxed": 0.35}, "that_level_with_the_lower_forms_one_hop_away_eV": {"r²SCAN": 1.02, "HSE06": 0.88, "DD-PBE0": 0.54, "HISS": 0.5, "HSE06, relaxed": 0.83}, "stable_charge_at_the_conduction_edge,_before_any_hop": {"r²SCAN": "+1", "HSE06": "+1", "DD-PBE0": "+1", "HISS": "+1", "HSE06, relaxed": "+1"}, "those_methods_agree_on_it": true, "formation_energy_of_this_site's_vacancy_with_no_H,_before_any_settling_elsewhere,_by_charge_eV": {"+2": {"r²SCAN": 3.78, "HSE06": 3.98, "DD-PBE0": 4.7, "HISS": 5.13, "HSE06, relaxed": 4.1}, "0": {"r²SCAN": 2.97, "HSE06": 2.68, "DD-PBE0": 2.7, "HISS": 2.98, "HSE06, relaxed": 2.71}}, "energy_of_filling_it_from_H₂,_for_each_H,_with_electrons_at_the_conduction_edge_eV": {"from charge 0 to +1": {"r²SCAN": 0.12, "HSE06": 0.35, "DD-PBE0": 0.67, "HISS": 0.59, "HSE06, relaxed": 0.4}, "from charge +2 to +1": {"r²SCAN": -0.69, "HSE06": -0.96, "DD-PBE0": -1.33, "HISS": -1.55, "HSE06, relaxed": -1.0}}, "notes": ["At charge 0, in r²SCAN, the highest filled level lies over the conduction edge or within 0.6 eV of it, so in a larger cell the band may take its electrons.", "At charge 0, the program warns of unconfirmed_state in r²SCAN, HSE06, DD-PBE0, HISS and relaxed HSE06.", "At charge −1, in r²SCAN, the highest filled level lies over the conduction edge or within 0.3 eV of it, so in a larger cell the band may take its electrons."], "note_on_the_runs": "A run of rough relaxations has up to four, with the time of all and the steps of the longest.", "run_times": ["rough r²SCAN relaxations of a search, in our DFT code, 20 runs (168 atoms): 68 to 476 s each on 8 vCPUs (AMD EPYC, Intel Xeon).", "relaxations with a learned potential, and not DFT, 2 runs (168 atoms): 6 s each on one shared H100.", "rough r²SCAN relaxations of a search, in our DFT code, 18 runs (168 atoms): 161 to 2,454 s each on 4 vCPUs (AMD EPYC, Intel Xeon).", "r²SCAN relaxation and single point, in our DFT code, 3 runs (168 atoms): 215 to 846 s each on 8 vCPUs (AMD EPYC).", "single points in HSE06, DD-PBE0, HISS, with the search for lower states, in our DFT code, 4 runs (168 atoms): 41 to 197 s each on one H200.", "HSE06 relaxation and single point, in our DFT code, 4 runs (168 atoms): 22 to 65 s each on one H200.", "r²SCAN force constants by finite differences, in our DFT code, 3 runs (168 atoms): 223 to 235 s each on 8 vCPUs (AMD EPYC).", "the molecule O₂ in each method, in our DFT code (2 atoms): 46 s on one H200.", "the molecule H₂ in each method, in our DFT code (2 atoms): 46 s on one H200.", "r²SCAN relaxation and single point, in our DFT code (168 atoms): 12 s on one H200.", "single points in r²SCAN, HSE06, DD-PBE0, HISS, with the search for lower states, in our DFT code (168 atoms): 132 s on one H200.", "single points in HSE06, with the search for lower states, in our DFT code (168 atoms): 43 s on one H200."]}